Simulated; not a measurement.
{"formula": "Sn2O3", "space_group": "C2/m", "property": "orbital make-up of the electronic states", "method": {"name": "r²SCAN+rVV10, with Löwdin's projections of the states", "program": "our DFT code", "known_error": "In our tests on 61 crystals, our DFT code and VASP agreed within 0.05 eV on a centre and 1 point on a share nine times in ten, but another choice of orbitals often changes a share by 10 to 60% of itself, and typically moves a centre by 0.1 eV, or by 0.3 for an early metal's d and 0.7 for a metal's p."}, "notes": ["Our DFT code projects the states on free atoms' orbitals, made orthogonal by Löwdin's method, and our own script averages over energy, so counts and shares are approximate.", "A shell's centre is the mean energy of the middle 80% of its filled states, over all its element's atoms, and its marks are the means around their 10% and 90% points. Its count includes its share of the bonds, so a formally empty shell has one too.", "What a shell has below the lowest energy that is counted, as in the 2s bands of N, O and F, is left out, so its count can be short.", "Energies are from the valence-band top, and states are counted down to −12 eV, or −17 for Sn 5s. A shell may have gaps between its marks, so its centre is a mean and needn't be a level. Weight in a distant band can pull a mark far out, and the centre too.", "The shares of the highest filled and the lowest empty state are means over any states that are degenerate with them. Those within 0.3 eV can differ, since a flatter band nearby can outweigh that state.", "The rest of the states lies in shells that aren't named, such as most elements' outer s, or in no orbital, as between the atoms.", "These states are calculated without spin–orbit coupling, which would split Sn 5p.", "The remaining notes are on the crystal's structure and ground state.", "The gap in r²SCAN+rVV10 is typically 20 to 30% too narrow, by our tests."], "caution": "The crystal's structure or ground state is in some doubt; see the notes after the results.", "values": {"filled_shells": {"Sn 5s": {"electrons_per_atom": 1.1, "centre_eV": -5.63, "lower_mark_eV": -8.5, "upper_mark_eV": -0.5}, "Sn 5p": {"electrons_per_atom": 1.1, "centre_eV": -4.23, "lower_mark_eV": -6.6, "upper_mark_eV": -1.0}, "O 2p": {"electrons_per_atom": 5.0, "centre_eV": -3.88, "lower_mark_eV": -7.1, "upper_mark_eV": -2.1}}, "shares_within_0.3_eV_of_the_valence_band_top_percent": {"Sn 5s": 43, "O 2p": 31, "Sn 5p": 23, "the rest": 2}, "shares_within_0.3_eV_of_the_conduction_band_bottom_percent": {"Sn 5p": 37, "Sn 5s": 26, "O 2p": 17, "the rest": 20}, "shares_of_the_highest_filled_state_percent": {"Sn 5s": 45, "O 2p": 29, "Sn 5p": 24, "the rest": 2}, "shares_of_the_lowest_empty_state_percent": {"Sn 5p": 40, "Sn 5s": 25, "O 2p": 15, "the rest": 21}}, "structure": {"cell": {"a": 14.534, "b": 3.213, "c": 7.874, "beta": 121.63}, "sites": [["Sn", "4i", 0.1198, 0, 0.359], ["Sn", "4i", 0.3504, 0, 0.1784], ["O", "4i", 0.1342, 0, 0.6418], ["O", "4i", 0.1802, 0, 0.0165], ["O", "4i", 0.4898, 0, 0.7292]], "relaxed_in": "r²SCAN+rVV10", "starting_structure": "a calculated one from the Alexandria database"}, "ground_state": {"method": "r²SCAN+rVV10", "program": "our DFT code", "energy_above_hull_meV_per_atom": 122, "magnetic_order": "none"}, "notes_on_the_results": {"notes": ["The remaining notes are on the crystal's structure and ground state.", "Another structure of this formula, one from OQMD in space group R-3, lies 37 meV per atom below the crystal."]}, "run_times": {"this_property": ["Our DFT code, r²SCAN+rVV10 single point with density of states (10 atoms, 9×9×9 k-mesh, 19×19×19 k-mesh for the density of states): 72 s on 16 vCPUs (AMD EPYC)."]}}